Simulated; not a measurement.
{"series": "H beside C on the N site of GaN in a stack of Al₂O₃ on GaN(0001), by its depth at interface 1, the Ga face, (0001), of GaN under Al₂O₃", "what_changes": "its depth, and with it the local bonds and strain, which differ from site to site", "about": "These values are gathered from the members' own records, and the series may have further members that aren't given here. A pair of members is compared in the methods that have both. The methods disagree on it if two put it in opposite orders, each by more than any stated margin, and it's otherwise too close to tell if one is within that margin. Signs are counted likewise. A percentage is null where the mean size is within the margin. Agreement between methods doesn't show that they're right.", "quantities": [{"quantity": "the binding energy against the free atoms or radicals, in eV, with the Fermi level at mid-gap in GaN", "methods_and_checks": ["Plane-wave PAW DFT, with waves that fade out about a cutoff of 510 eV and end at 561, the one k-point (¼, ¼, ¼) and 0.01 eV of Gaussian smearing. The meta-GGA r²SCAN and the screened hybrid HSE06 each relaxed all the atoms, at a fixed lattice. The learned potential PET-MAD proposed the forms. Each defect is in its lowest held charge, and a group such as OH is whole unless a note says otherwise. A layer's band edges are calculated apart, in the same functional on a k-mesh, and lined up by the potential at its inner atoms. They are the bulk material's, and lack a thin layer's confinement, though a monolayer's are those of the lone sheet. A crystal's have r²SCAN's shift from spin–orbit coupling, which nothing else has, and a glass's lie in the tails of its bands. Against 10 measured activation energies of H₂'s reaction with dangling bonds and of the H's loss, with zero-point terms, HSE06 was 0.35 eV off on average (16% of their size). That missed our marks, but beat predicting no change between like cases. The others' mean misses were: HISS 0.36 eV (17%), r²SCAN 0.39 eV (18%). At the Si and Ge of a channel, its barriers counted from H₂ in the gas were on average 0.33 eV too low (21%), and its energies to free an H atom 0.48 eV too high (18%). Some of the measured barriers count from H₂ dissolved in the oxide, which could move that first error by 0.1 eV (6%) either way. Those are all in Si, SiGe, SiC or SiO₂, and no other material's, passivant's or step's energy was checked. r²SCAN's anharmonic X–H stretches were on average 2.6% from 12 measured ones, some of them on free surfaces. That failed our check, as it did no better between like cases than predicting no change. Against 10 measured levels of dangling bonds at Si and SiC under SiO₂, HSE06 was 0.58 eV off on average (28% of the gap). That failed our check, as it did no better between like cases than predicting no change. On Si its +1/0 levels were on average 0.31 eV too low (28%), and its 0/−1 levels 0.13 eV too high (12%). On SiC those of a C adatom over a second-layer C, which may not be the measured centre, were 2.01 eV too high (62%). On the hollow site, which was tried afterwards, its +1/0 level was 0.43 eV too low (13%), and its 0/−1 level 0.92 eV too high (28%). Against 46 measured levels of main-group defects in bulk crystals, placed in the middle of such stacks' channels, HSE06 gave a value for 43, and was 0.13 eV off on average (7% of the gap). That missed our marks, but beat predicting no change between like cases. Against 24 measured levels of transition metals placed likewise, HSE06 was 0.18 eV off on average (13% of the gap). That passed our check. Against 9 measured levels in insulators, which are less surely assigned, HSE06 gave a value for 7, and was 0.54 eV off on average (8% of the insulator's calculated gap), mostly too low. That missed our marks, but beat predicting no change between like cases. Against 36 measured valence offsets at insulators, HSE06 was 0.73 eV off on average (36% of their size), mostly too low. That missed our marks, but beat predicting no change between like cases. HSE06's isotropic hyperfine couplings were a median of 22% from 9 measured ones. That missed our marks, but beat predicting no change between like cases. For Al₂O₃ on GaN(0001), the HSE06 barrier for holes from GaN into amorphous Al₂O₃, at its (0001) face, is 0.65 eV (60%) under the median of 5 laboratories' measurements, which span 1.4 eV. For Al₂O₃ on GaN(0001), the HSE06 barrier for holes from GaN into amorphous Al₂O₃, at its (000-1) face, is 0.56 eV (28%) under one laboratory's measurement. For Al₂O₃ on GaN(0001), the HSE06 barrier for electrons from GaN into amorphous Al₂O₃, at its (0001) face, is 0.40 eV (18%) under one laboratory's measurement. On Al₂O₃ on GaN(0001): The disorder of so small a cell leaves a built-in field of about 0.9 V/nm in the film, in HSE06, which shifts its levels with depth. The Al₂O₃ has partly ordered, following the crystal, with its O in five planes, so it is no true glass, though its band edges are taken as the glass's."], "members": [{"member": "at a depth of 1.5 Å (N124, which was bonded to four Ga)", "note": "At mid-gap HSE06 has the charge −1 when bare, and 0 with the passivant. Bare: In HSE06 these atoms have left their sites in the clean stack, by up to 2.0 Å: in charge +5, C286 and Al276; in charge +4, +3 and +2, O154 and Al276. The energies and levels of such a charge include that rearrangement. Bare: In HSE06's charge +4, +3 and +2 the stack has rebonded well beyond the defect, and an atom over 5 Å away has moved by over 1 Å. Its energy and levels include that rearrangement. With the passivant: In HSE06 these atoms have left their sites in the clean stack, by up to 1.9 Å: in charge +4, +3 and +2, O154 and Al276. The energies and levels of such a charge include that rearrangement. With the passivant: In HSE06's charge +4, +3 and +2 the stack has rebonded well beyond the defect, and an atom over 5 Å away has moved by over 1 Å. Its energy and levels include that rearrangement.", "HSE06": 3.03, "HISS": 2.98, "r²SCAN": 2.91}, {"member": "at a depth of 4.1 Å (N93, which was bonded to four Ga)", "note": "At mid-gap HSE06 has the charge −1 when bare, and 0 with the passivant. With the passivant: In charge +1 the atoms ended in different forms in HSE06 and r²SCAN, so part of their difference is one of structure.", "HSE06": 2.51, "HISS": 2.49, "r²SCAN": 2.4}, {"member": "at a depth of 6.7 Å (N64, which was bonded to four Ga)", "note": "At mid-gap HSE06 has the charge −1 when bare, and 0 with the passivant. In HSE06's charge +1 the passivant isn't bonded to C286, as it is in the rest. A level between the two sorts moves the passivant, which may have a barrier.", "HSE06": 2.56, "HISS": 2.53, "r²SCAN": 2.44}], "agreement": {"margin": 0.05, "all methods": {"on_each_member's_sign": {"agree": 3, "disagree": 0}, "on_each_pair's_order": {"agree": 2, "disagree": 0, "too_close_to_tell": 1}}, "HISS against HSE06": {"on_each_member's_sign": {"agree": 3, "disagree": 0}, "on_each_pair's_order": {"agree": 2, "disagree": 0, "too_close_to_tell": 1}, "mean_difference": -0.0333, "mean_absolute_difference_as_percent_of_the_mean_size": 1.2, "mean_absolute_difference_in_changes_between_members_as_percent_of_their_mean_size": 5.8}, "r²SCAN against HSE06": {"on_each_member's_sign": {"agree": 3, "disagree": 0}, "on_each_pair's_order": {"agree": 2, "disagree": 0, "too_close_to_tell": 1}, "mean_difference": -0.117, "mean_absolute_difference_as_percent_of_the_mean_size": 4.3, "mean_absolute_difference_in_changes_between_members_as_percent_of_their_mean_size": 1.9}}}, {"quantity": "the energy that passivation takes up, in eV, with atoms exchanged with their elements and the Fermi level at mid-gap in GaN", "methods_and_checks": ["Plane-wave PAW DFT, with waves that fade out about a cutoff of 510 eV and end at 561, the one k-point (¼, ¼, ¼) and 0.01 eV of Gaussian smearing. The meta-GGA r²SCAN and the screened hybrid HSE06 each relaxed all the atoms, at a fixed lattice. The learned potential PET-MAD proposed the forms. Each defect is in its lowest held charge, and a group such as OH is whole unless a note says otherwise. A layer's band edges are calculated apart, in the same functional on a k-mesh, and lined up by the potential at its inner atoms. They are the bulk material's, and lack a thin layer's confinement, though a monolayer's are those of the lone sheet. A crystal's have r²SCAN's shift from spin–orbit coupling, which nothing else has, and a glass's lie in the tails of its bands. Against 10 measured activation energies of H₂'s reaction with dangling bonds and of the H's loss, with zero-point terms, HSE06 was 0.35 eV off on average (16% of their size). That missed our marks, but beat predicting no change between like cases. The others' mean misses were: HISS 0.36 eV (17%), r²SCAN 0.39 eV (18%). At the Si and Ge of a channel, its barriers counted from H₂ in the gas were on average 0.33 eV too low (21%), and its energies to free an H atom 0.48 eV too high (18%). Some of the measured barriers count from H₂ dissolved in the oxide, which could move that first error by 0.1 eV (6%) either way. Those are all in Si, SiGe, SiC or SiO₂, and no other material's, passivant's or step's energy was checked. r²SCAN's anharmonic X–H stretches were on average 2.6% from 12 measured ones, some of them on free surfaces. That failed our check, as it did no better between like cases than predicting no change. Against 10 measured levels of dangling bonds at Si and SiC under SiO₂, HSE06 was 0.58 eV off on average (28% of the gap). That failed our check, as it did no better between like cases than predicting no change. On Si its +1/0 levels were on average 0.31 eV too low (28%), and its 0/−1 levels 0.13 eV too high (12%). On SiC those of a C adatom over a second-layer C, which may not be the measured centre, were 2.01 eV too high (62%). On the hollow site, which was tried afterwards, its +1/0 level was 0.43 eV too low (13%), and its 0/−1 level 0.92 eV too high (28%). Against 46 measured levels of main-group defects in bulk crystals, placed in the middle of such stacks' channels, HSE06 gave a value for 43, and was 0.13 eV off on average (7% of the gap). That missed our marks, but beat predicting no change between like cases. Against 24 measured levels of transition metals placed likewise, HSE06 was 0.18 eV off on average (13% of the gap). That passed our check. Against 9 measured levels in insulators, which are less surely assigned, HSE06 gave a value for 7, and was 0.54 eV off on average (8% of the insulator's calculated gap), mostly too low. That missed our marks, but beat predicting no change between like cases. Against 36 measured valence offsets at insulators, HSE06 was 0.73 eV off on average (36% of their size), mostly too low. That missed our marks, but beat predicting no change between like cases. HSE06's isotropic hyperfine couplings were a median of 22% from 9 measured ones. That missed our marks, but beat predicting no change between like cases. For Al₂O₃ on GaN(0001), the HSE06 barrier for holes from GaN into amorphous Al₂O₃, at its (0001) face, is 0.65 eV (60%) under the median of 5 laboratories' measurements, which span 1.4 eV. For Al₂O₃ on GaN(0001), the HSE06 barrier for holes from GaN into amorphous Al₂O₃, at its (000-1) face, is 0.56 eV (28%) under one laboratory's measurement. For Al₂O₃ on GaN(0001), the HSE06 barrier for electrons from GaN into amorphous Al₂O₃, at its (0001) face, is 0.40 eV (18%) under one laboratory's measurement. On Al₂O₃ on GaN(0001): The disorder of so small a cell leaves a built-in field of about 0.9 V/nm in the film, in HSE06, which shifts its levels with depth. The Al₂O₃ has partly ordered, following the crystal, with its O in five planes, so it is no true glass, though its band edges are taken as the glass's."], "members": [{"member": "at a depth of 1.5 Å (N124, which was bonded to four Ga)", "note": "At mid-gap HSE06 has the charge −1 when bare, and 0 with the passivant. Bare: In HSE06 these atoms have left their sites in the clean stack, by up to 2.0 Å: in charge +5, C286 and Al276; in charge +4, +3 and +2, O154 and Al276. The energies and levels of such a charge include that rearrangement. Bare: In HSE06's charge +4, +3 and +2 the stack has rebonded well beyond the defect, and an atom over 5 Å away has moved by over 1 Å. Its energy and levels include that rearrangement. With the passivant: In HSE06 these atoms have left their sites in the clean stack, by up to 1.9 Å: in charge +4, +3 and +2, O154 and Al276. The energies and levels of such a charge include that rearrangement. With the passivant: In HSE06's charge +4, +3 and +2 the stack has rebonded well beyond the defect, and an atom over 5 Å away has moved by over 1 Å. Its energy and levels include that rearrangement.", "HSE06": -0.76, "HISS": -0.72, "r²SCAN": -0.58}, {"member": "at a depth of 4.1 Å (N93, which was bonded to four Ga)", "note": "At mid-gap HSE06 has the charge −1 when bare, and 0 with the passivant. With the passivant: In charge +1 the atoms ended in different forms in HSE06 and r²SCAN, so part of their difference is one of structure.", "HSE06": -0.24, "HISS": -0.23, "r²SCAN": -0.06}, {"member": "at a depth of 6.7 Å (N64, which was bonded to four Ga)", "note": "At mid-gap HSE06 has the charge −1 when bare, and 0 with the passivant. In HSE06's charge +1 the passivant isn't bonded to C286, as it is in the rest. A level between the two sorts moves the passivant, which may have a barrier.", "HSE06": -0.29, "HISS": -0.27, "r²SCAN": -0.11}], "agreement": {"margin": 0.05, "all methods": {"on_each_member's_sign": {"agree": 3, "disagree": 0}, "on_each_pair's_order": {"agree": 2, "disagree": 0, "too_close_to_tell": 1}}, "HISS against HSE06": {"on_each_member's_sign": {"agree": 3, "disagree": 0}, "on_each_pair's_order": {"agree": 2, "disagree": 0, "too_close_to_tell": 1}, "mean_difference": 0.0233, "mean_absolute_difference_as_percent_of_the_mean_size": 5.4, "mean_absolute_difference_in_changes_between_members_as_percent_of_their_mean_size": 5.8}, "r²SCAN against HSE06": {"on_each_member's_sign": {"agree": 3, "disagree": 0}, "on_each_pair's_order": {"agree": 2, "disagree": 0, "too_close_to_tell": 1}, "mean_difference": 0.18, "mean_absolute_difference_as_percent_of_the_mean_size": 41.9, "mean_absolute_difference_in_changes_between_members_as_percent_of_their_mean_size": 0.0}}}, {"quantity": "the level +1/0 with the passivant, in eV over the valence edge of GaN", "methods_and_checks": ["Plane-wave PAW DFT, with waves that fade out about a cutoff of 510 eV and end at 561, the one k-point (¼, ¼, ¼) and 0.01 eV of Gaussian smearing. The meta-GGA r²SCAN and the screened hybrid HSE06 each relaxed all the atoms, at a fixed lattice. The learned potential PET-MAD proposed the forms. Each defect is in its lowest held charge, and a group such as OH is whole unless a note says otherwise. A layer's band edges are calculated apart, in the same functional on a k-mesh, and lined up by the potential at its inner atoms. They are the bulk material's, and lack a thin layer's confinement, though a monolayer's are those of the lone sheet. A crystal's have r²SCAN's shift from spin–orbit coupling, which nothing else has, and a glass's lie in the tails of its bands. Against 10 measured activation energies of H₂'s reaction with dangling bonds and of the H's loss, with zero-point terms, HSE06 was 0.35 eV off on average (16% of their size). That missed our marks, but beat predicting no change between like cases. The others' mean misses were: HISS 0.36 eV (17%), r²SCAN 0.39 eV (18%). At the Si and Ge of a channel, its barriers counted from H₂ in the gas were on average 0.33 eV too low (21%), and its energies to free an H atom 0.48 eV too high (18%). Some of the measured barriers count from H₂ dissolved in the oxide, which could move that first error by 0.1 eV (6%) either way. Those are all in Si, SiGe, SiC or SiO₂, and no other material's, passivant's or step's energy was checked. r²SCAN's anharmonic X–H stretches were on average 2.6% from 12 measured ones, some of them on free surfaces. That failed our check, as it did no better between like cases than predicting no change. Against 10 measured levels of dangling bonds at Si and SiC under SiO₂, HSE06 was 0.58 eV off on average (28% of the gap). That failed our check, as it did no better between like cases than predicting no change. On Si its +1/0 levels were on average 0.31 eV too low (28%), and its 0/−1 levels 0.13 eV too high (12%). On SiC those of a C adatom over a second-layer C, which may not be the measured centre, were 2.01 eV too high (62%). On the hollow site, which was tried afterwards, its +1/0 level was 0.43 eV too low (13%), and its 0/−1 level 0.92 eV too high (28%). Against 46 measured levels of main-group defects in bulk crystals, placed in the middle of such stacks' channels, HSE06 gave a value for 43, and was 0.13 eV off on average (7% of the gap). That missed our marks, but beat predicting no change between like cases. Against 24 measured levels of transition metals placed likewise, HSE06 was 0.18 eV off on average (13% of the gap). That passed our check. Against 9 measured levels in insulators, which are less surely assigned, HSE06 gave a value for 7, and was 0.54 eV off on average (8% of the insulator's calculated gap), mostly too low. That missed our marks, but beat predicting no change between like cases. Against 36 measured valence offsets at insulators, HSE06 was 0.73 eV off on average (36% of their size), mostly too low. That missed our marks, but beat predicting no change between like cases. HSE06's isotropic hyperfine couplings were a median of 22% from 9 measured ones. That missed our marks, but beat predicting no change between like cases. For Al₂O₃ on GaN(0001), the HSE06 barrier for holes from GaN into amorphous Al₂O₃, at its (0001) face, is 0.65 eV (60%) under the median of 5 laboratories' measurements, which span 1.4 eV. For Al₂O₃ on GaN(0001), the HSE06 barrier for holes from GaN into amorphous Al₂O₃, at its (000-1) face, is 0.56 eV (28%) under one laboratory's measurement. For Al₂O₃ on GaN(0001), the HSE06 barrier for electrons from GaN into amorphous Al₂O₃, at its (0001) face, is 0.40 eV (18%) under one laboratory's measurement. On Al₂O₃ on GaN(0001): The disorder of so small a cell leaves a built-in field of about 0.9 V/nm in the film, in HSE06, which shifts its levels with depth. The Al₂O₃ has partly ordered, following the crystal, with its O in five planes, so it is no true glass, though its band edges are taken as the glass's."], "members": [{"member": "at a depth of 1.5 Å (N124, which was bonded to four Ga)", "note": "In HSE06 these two charges are never the lowest together. Bare: In HSE06 these atoms have left their sites in the clean stack, by up to 2.0 Å: in charge +5, C286 and Al276; in charge +4, +3 and +2, O154 and Al276. The energies and levels of such a charge include that rearrangement. Bare: In HSE06's charge +4, +3 and +2 the stack has rebonded well beyond the defect, and an atom over 5 Å away has moved by over 1 Å. Its energy and levels include that rearrangement. With the passivant: In HSE06 these atoms have left their sites in the clean stack, by up to 1.9 Å: in charge +4, +3 and +2, O154 and Al276. The energies and levels of such a charge include that rearrangement. With the passivant: In HSE06's charge +4, +3 and +2 the stack has rebonded well beyond the defect, and an atom over 5 Å away has moved by over 1 Å. Its energy and levels include that rearrangement.", "HSE06": 0.38, "HISS": 0.69, "TASK": 0.0, "r²SCAN": 0.03}, {"member": "at a depth of 4.1 Å (N93, which was bonded to four Ga)", "note": "With the passivant: In charge +1 the atoms ended in different forms in HSE06 and r²SCAN, so part of their difference is one of structure.", "HSE06": -0.08, "HISS": 0.24, "TASK": -0.47, "r²SCAN": -0.79}, {"member": "at a depth of 6.7 Å (N64, which was bonded to four Ga)", "note": "In HSE06's charge +1 the passivant isn't bonded to C286, as it is in the rest. A level between the two sorts moves the passivant, which may have a barrier.", "HSE06": -0.34, "HISS": -0.01, "TASK": -0.78, "r²SCAN": -0.68}], "agreement": {"margin": 0.05, "HISS against HSE06": {"on_each_member's_sign": {"agree": 1, "disagree": 1, "too_close_to_tell": 1}, "on_each_pair's_order": {"agree": 3, "disagree": 0}, "mean_difference": 0.32, "mean_absolute_difference_as_percent_of_the_mean_size": 120.0, "mean_absolute_difference_in_changes_between_members_as_percent_of_their_mean_size": 2.8}, "TASK against HSE06": {"on_each_member's_sign": {"agree": 2, "disagree": 0, "too_close_to_tell": 1}, "on_each_pair's_order": {"agree": 3, "disagree": 0}, "mean_difference": -0.403, "mean_absolute_difference_as_percent_of_the_mean_size": 151.2, "mean_absolute_difference_in_changes_between_members_as_percent_of_their_mean_size": 8.3}, "r²SCAN against HSE06": {"on_each_member's_sign": {"agree": 2, "disagree": 0, "too_close_to_tell": 1}, "on_each_pair's_order": {"agree": 2, "disagree": 1}, "mean_difference": -0.467, "mean_absolute_difference_as_percent_of_the_mean_size": 175.0, "mean_absolute_difference_in_changes_between_members_as_percent_of_their_mean_size": 51.4}}}]}